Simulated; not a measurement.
{"formula": "C13H14CdCl2N2", "space_group": "P2/c", "property": "band gap", "method": {"name": "HSE06, without phonons or spin–orbit coupling, but for the values that name the coupling", "program": "dft", "known_error": "In our tests on 150 semiconductors to which it gave 1 to 4 eV, HSE06 missed the measured gap by 0.3 eV on average, and was up to about 1 eV too narrow in ionic ones."}, "notes": ["HSE06's band edges were sought on its k-mesh, at points where the ground state's bands lie at or near their edges, and where its own levels pointed to a narrower gap. So a place that symmetry doesn't fix is usually taken from those bands, and is only rough.", "Coordinates of k are in the reciprocal axes of the conventional cell."], "values": {"band_gap_eV": 3.83, "gap_type": "indirect", "valence_top_at": "zone-boundary point k = (0.5, 0.5, 0)", "conduction_bottom_at": "Γ", "least_direct_gap_eV": 4.19, "least_direct_gap_at": "near k = (0.17, 0.5, −0.17)", "band_gap_with_spin_orbit_eV": 3.83}, "structure": {"cell": {"a": 13.429, "b": 4.2, "c": 12.001, "beta": 109.1}, "sites": [["N", "4g", 0.1489, 0.2122, 0.203], ["H", "4g", 0.1197, 0.2946, 0.1184], ["H", "4g", 0.1728, 0.4044, 0.2571], ["H", "4g", 0.1901, 0.0957, 0.5308], ["H", "4g", 0.2928, 0.0291, 0.4051], ["H", "4g", 0.339, 0.4617, 0.5509], ["H", "4g", 0.4444, 0.3245, 0.9249], ["H", "4g", 0.4833, 0.2295, 0.173], ["Cd", "2e", 0, 0.0804, 0.25], ["C", "2f", 0.5, 0.3848, 0.25], ["C", "4g", 0.2336, 0.0034, 0.7159], ["C", "4g", 0.2464, 0.1458, 0.6169], ["C", "4g", 0.3038, 0.0756, 0.8273], ["C", "4g", 0.331, 0.3488, 0.6289], ["C", "4g", 0.3886, 0.2763, 0.8379], ["C", "4g", 0.4045, 0.4131, 0.739], ["Cl", "4g", 0.0746, 0.3736, 0.9]], "relaxed_in": "r²SCAN+rVV10", "starting_structure": "a measured one from the Crystallography Open Database"}, "ground_state": {"method": "r²SCAN+rVV10", "program": "dft", "energy_above_hull_meV_per_atom": 133, "band_gap_eV": 3.1, "magnetic_order": "none"}, "notes_on_the_results": {"notes": ["Spin–orbit coupling doesn't change the gap in r²SCAN on this structure, and so is taken not to change HSE06's."]}, "run_times": {"this_property": ["HSE06 single point with band energies (64 atoms, 15 k-points, bands at 9 k-points): 54 s on 16 vCPUs (AMD EPYC).", "r²SCAN single point, 2 runs (64 atoms): 9 s (18 k-points) and 18 s (60 k-points) on 16 vCPUs (AMD EPYC).", "r²SCAN single point with band energies, 3 runs (64 atoms, 18 k-points): from 10 s (bands at 10 k-points) to 24 s (bands at 56 k-points) on 16 vCPUs (AMD EPYC), summing to 58 s.", "r²SCAN+SOC single point with band energies (64 atoms, 18 k-points, with a search for the band edges over many further k-points): 36 s on 16 vCPUs (AMD EPYC).", "Together these used 47 vCPU-minutes.", "Of these, the runs added for a study of the band edges with spin–orbit coupling (methods run: r²SCAN, r²SCAN+SOC) used 32 vCPU-minutes.", "A calculation may also rest on runs that weren't added for it."]}}